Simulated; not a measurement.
{"formula": "CrIr", "space_group": "Cmmm", "property": "orbital make-up of the electronic states", "method": {"name": "r²SCAN, with Löwdin's projections of the states", "program": "our DFT code", "known_error": "In our tests on 61 crystals, our DFT code and VASP agreed within 0.05 eV on a centre and 1 point on a share nine times in ten, but another choice of orbitals often changes a share by 10 to 60% of itself, and typically moves a centre by 0.1 eV, or by 0.3 for an early metal's d and 0.7 for a metal's p."}, "notes": ["Our DFT code projects the states on free atoms' orbitals, made orthogonal by Löwdin's method, and our own script averages over energy, so counts and shares are approximate.", "A shell's centre is the mean energy of the middle 80% of its filled states, over all its element's atoms, and its marks are the means around their 10% and 90% points. Its count includes its share of the bonds, so a formally empty shell has one too.", "Energies are from the Fermi level, and states are counted down to −12 eV, or −17 for Cr 3d. A shell may have gaps between its marks, so its centre is a mean and needn't be a level. Weight in a distant band can pull a mark far out, and the centre too.", "Densities of states are of both spins, and are converged to about 5%, except beside narrow peaks and in dips. Those at the Fermi level are averaged over about 0.1 eV, so beside a steep edge they take in its tail.", "The rest of the states lies in shells that aren't named, such as most elements' outer s, or in no orbital, as between the atoms. Most metals' empty p shells aren't projected on, so their neighbours' counts and shares take in part of that weight.", "These states are calculated without spin–orbit coupling, which would split Ir 5d.", "The remaining notes are on the crystal's structure and ground state.", "r²SCAN can give a metal moments that are too large, or that the real one lacks, and can choose the wrong order."], "values": {"filled_shells": {"Cr 3d": {"electrons_per_atom": 5.0, "centre_eV": -2.32, "lower_mark_eV": -5.2, "upper_mark_eV": -0.6}, "Ir 5d": {"electrons_per_atom": 7.9, "centre_eV": -3.45, "lower_mark_eV": -5.6, "upper_mark_eV": -1.1}}, "states_at_the_fermi_level_per_eV_per_atom": 0.57, "mean_states_per_eV_per_atom_in_ranges_from_the_fermi_level": {"−1.5 to 0 eV": 1.17, "−0.3 to 0 eV": 0.65, "0 to 0.3 eV": 0.58, "0 to 1.5 eV": 0.63}, "shares_at_the_fermi_level_percent": {"Cr 3d": 53, "Ir 5d": 31, "the rest": 17}, "states_at_the_fermi_level_per_eV_per_atom_of_its_element": {"Cr 3d": 0.6, "Ir 5d": 0.35}}, "structure": {"cell": {"a": 5.726, "b": 6.772, "c": 2.772}, "sites": [["Cr", "4g", 0.2084, 0, 0], ["Ir", "4j", 0, 0.2861, 0.5]], "relaxed_in": "r²SCAN", "starting_structure": "a calculated one from the Alexandria database"}, "ground_state": {"method": "r²SCAN", "program": "our DFT code", "energy_above_hull_meV_per_atom": 0, "magnetic_order": "antiferromagnetic"}, "notes_on_the_results": {"notes": ["Within 1.5 eV of the Fermi level the density of states, per eV and atom and averaged over about 0.1 eV, is highest (1.62) at −1.35 eV. Within 1.5 eV of the Fermi level it is lowest (0.55) at +0.80 eV."]}, "run_times": {"this_property": ["Our DFT code, r²SCAN single point with density of states (8 atoms, 9×9×9 k-mesh, 17×17×17 k-mesh for the density of states, spin-polarised): 37 s on 16 vCPUs (Intel Xeon)."]}}